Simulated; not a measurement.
{"formula": "Ba3Pd2In3", "space_group": "Cmcm", "property": "optical response and colour of a metal", "method": {"name": "r²SCAN", "program": "dft", "known_error": "In our tests on 21 metals, its reflectance near 633 nm missed the measured one by 4 percentage points in the median, but by 19 to 28 in copper, TiN and AuAl₂, and in an earlier test by 38 in VN."}, "notes": ["The spectrum is that of independent particles, without local fields or spin–orbit coupling. The free electrons' damping isn't calculated, but taken as 0.1 eV. The transitions between bands are smeared by 0.1 eV, and their lifetimes, which would smooth peaks and dips, are left out.", "A reflectance is a flat surface's at normal incidence, and the colour is that of its mirror reflection in daylight. They and ε are means over polarisations. The film is free-standing and has that mean ε, and the sunlight is AM1.5G. The sphere is far smaller than the wavelength, and a value for a range is a mean over photon energy. The dip is the lowest clear local minimum from 390 to 750 nm, and its place is only rough.", "The lowest plasmon is taken as the first energy at which ε₁ rises through zero with an ε₂ under 2, or under 5 if that zero is sharp. The strongest peak of energy loss can lie far higher. Over 8 eV ε₁ often grazes zero, so the plasmon can be many eV wide, and another zero could have counted. Its energy hasn't been tested against measurement."], "values": {"unscreened_plasma_energy_of_free_electrons_eV": 2.77, "least_unscreened_plasma_energy_over_polarisations_eV": 1.78, "polarisation_of_plasmon_and_onset": "along a", "lowest_plasmon_eV": 9.26, "interband_onset_eV": null, "reflectance_percent": {"450 nm": 46, "550 nm": 49, "633 nm": 52, "650 nm": 55}, "permittivity_at_633_nm": {"ε1": -3.7, "ε2": 9.9}, "dip_in_reflectance": {"wavelength_nm": 400, "reflectance_percent": 42}, "interband_ε2": {"0.5 eV": 65, "0.75 eV": 42, "1 eV": 27, "1.25 eV": 19, "1.5 eV": 16, "2 eV": 9.8, "3 eV": 7.6, "5 eV": 3.0}, "plasmonic_quality_−ε1/ε2_at_633_nm": 0.37, "colour_CIELAB": {"L*": 75, "a*": 0, "b*": 2, "C*": 2}, "sunlight_absorbed_by_an_opaque_piece_percent": 43, "daylight_through_a_10_nm_film_percent": 39, "width_of_hyperbolic_range_eV": 0.0, "absorption_of_a_small_sphere_in_water_um2_per_um3": {"400 to 700 nm": 27, "700 to 1350 nm": 7.3}, "mean_interband_ε2_from_800_to_2500_nm": 31}, "structure": {"cell": {"a": 4.542, "b": 12.445, "c": 17.729}, "sites": [["Ba", "4c", 0, 0.1597, 0.25], ["Ba", "8f", 0, 0.4509, 0.1039], ["Pd", "8f", 0, 0.2565, 0.6132], ["In", "4c", 0, 0.8639, 0.25], ["In", "8f", 0, 0.1744, 0.0365]], "relaxed_in": "r²SCAN", "starting_structure": "a calculated one from the Alexandria database"}, "ground_state": {"method": "r²SCAN", "program": "dft", "energy_above_hull_meV_per_atom": 34, "magnetic_order": "none"}, "notes_on_the_results": {"notes": ["The free electrons' plasma energy is 2.77 eV (3.8 along a, 1.8 along b and 2.3 along c). The plasmon is given for light polarised along a, where the crystal conducts best. That polarisation's ε₁ first rises through zero at 5.10 eV, but with an ε₂ of 2.7 that is too damped to count as a plasmon. With such a loss a zero counts only if its width is under a fifth of its energy, and this one's width is 1.70 eV. The lowest zero that is sharp, or has little loss, is the plasmon at 9.26 eV.", "For light polarised along a, the ε₂ of the transitions between bands is already over 1 at 0.3 eV, the lowest energy that is looked at, so no onset is given. A clear window, in which it stays under 1 just above the plasmon, is looked for only where the plasmon lies under 5 eV.", "At 633 nm, depending on the polarisation, it reflects 53% along a, 48% along b and 54% along c, a contrast of 6 points.", "Between 0.5 and 5 eV, a small sphere of it in water absorbs with its most prominent peak at 4.49 eV, where its cross-section for each volume is 120 μm² per μm³ and ε is −1.9 + 2.7i for the polarisation that absorbs most. The sphere's plasmon needs ε₁ near −3.5 and a small ε₂.", "From 4.94 eV to 5.59 eV, ε₁ is negative for one polarisation and positive for another, and that is the widest of several such stretches. But to count as hyperbolic it has to be larger in size than ε₂ in both, and no such range is 0.05 eV wide. Within that stretch it comes nearest at 5.24 eV, where ε is 0.36 + 3.0i along a, 0.37 + 4.1i along b and −0.90 + 3.4i along c."]}, "run_times": {"this_property": ["r²SCAN single point with independent-particle optics (16 atoms, 120 k-points, 60-point k-mesh for the optics, 292 bands, k·p interpolation between the k-points): 82 s on 16 vCPUs (AMD EPYC)."]}}